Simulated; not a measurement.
{"formula": "ZrNb2Mn9", "space_group": "R-3m", "property": "orbital make-up of the electronic states", "method": {"name": "r²SCAN, with Löwdin's projections of the states", "program": "our DFT code", "known_error": "In our tests on 61 crystals, our DFT code and VASP agreed within 0.05 eV on a centre and 1 point on a share nine times in ten, but another choice of orbitals often changes a share by 10 to 60% of itself, and typically moves a centre by 0.1 eV, or by 0.3 for an early metal's d and 0.7 for a metal's p."}, "notes": ["Our DFT code projects the states on free atoms' orbitals, made orthogonal by Löwdin's method, and our own script averages over energy, so counts and shares are approximate.", "A shell's centre is the mean energy of the middle 80% of its filled states, over all its element's atoms, and its marks are the means around their 10% and 90% points. Its count includes its share of the bonds, so a formally empty shell has one too.", "Energies are from the Fermi level, and states are counted down to −12 eV, or −17 for Zr 4d and Nb 4d. A shell may have gaps between its marks, so its centre is a mean and needn't be a level. Weight in a distant band can pull a mark far out, and the centre too.", "Densities of states are of both spins, and are converged to about 5%, except beside narrow peaks and in dips. Those at the Fermi level are averaged over about 0.1 eV, so beside a steep edge they take in its tail.", "The rest of the states lies in shells that aren't named, such as most elements' outer s, or in no orbital, as between the atoms. Most metals' empty p shells aren't projected on, so their neighbours' counts and shares take in part of that weight.", "The remaining notes are on the crystal's structure and ground state.", "r²SCAN can give a metal moments that are too large, or that the real one lacks, and can choose the wrong order.", "r²SCAN's large moments on Mn made several metals' volumes over 5% too large in our tests."], "caution": "The crystal's structure or ground state is in some doubt; see the notes after the results.", "values": {"filled_shells": {"Zr 4d": {"electrons_per_atom": 3.2, "centre_eV": -1.93, "lower_mark_eV": -4.5, "upper_mark_eV": -0.4}, "Nb 4d": {"electrons_per_atom": 4.4, "centre_eV": -1.95, "lower_mark_eV": -4.3, "upper_mark_eV": -0.5}, "Mn 3d": {"electrons_per_atom": 5.7, "centre_eV": -2.95, "lower_mark_eV": -4.3, "upper_mark_eV": -0.9}}, "states_at_the_fermi_level_per_eV_per_atom": 0.61, "mean_states_per_eV_per_atom_in_ranges_from_the_fermi_level": {"−1.5 to 0 eV": 0.97, "−0.3 to 0 eV": 0.73, "0 to 0.3 eV": 0.63, "0 to 1.5 eV": 1.16}, "shares_at_the_fermi_level_percent": {"Mn 3d": 55, "Nb 4d": 22, "Zr 4d": 9, "the rest": 14}, "states_at_the_fermi_level_per_eV_per_atom_of_its_element": {"Zr 4d": 0.69, "Nb 4d": 0.81, "Mn 3d": 0.44}}, "structure": {"cell": {"a": 5.054, "c": 24.321}, "sites": [["Zr", "3a", 0, 0, 0], ["Nb", "6c", 0, 0, 0.1419], ["Mn", "3b", 0, 0, 0.5], ["Mn", "6c", 0, 0, 0.3368], ["Mn", "18h", 0.1619, 0.8381, 0.2472]], "relaxed_in": "r²SCAN", "starting_structure": "a calculated one from the Alexandria database"}, "ground_state": {"method": "r²SCAN", "program": "our DFT code", "energy_above_hull_meV_per_atom": 60, "magnetic_order": "antiferromagnetic"}, "notes_on_the_results": {"notes": ["Within 1.5 eV of the Fermi level the density of states, per eV and atom and averaged over about 0.1 eV, is highest (1.47) at +0.60 eV. Within 1.5 eV of the Fermi level it is lowest (0.52) at +0.10 eV.", "The remaining notes are on the crystal's structure and ground state.", "In its magnetic order, a distortion strains the crystal by up to 1.1% and shifts atoms by up to 0.09 Å, which is averaged out in the structure that is given."]}, "run_times": {"this_property": ["Our DFT code, r²SCAN single point with density of states (24 atoms, 256 k-points, 1,568-point k-mesh for the density of states, spin-polarised): 5.4 min on 16 vCPUs (AMD EPYC)."]}}